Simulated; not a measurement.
{"formula": "Hf2S", "space_group": "P6_3/mmc", "property": "Raman spectrum", "method": {"name": "harmonic modes at Γ, from force constants by perturbation theory in r²SCAN", "program": "The DFT code, with our own scripts for the modes and their symmetries", "known_error": "In our tests on 8 metals, half of 23 measured Raman lines were met within 2.1%, but three were 13 to 15% off."}, "notes": ["The lines' areas aren't calculated.", "The k-points can move a metal's low modes far: in our tests a denser mesh raised one by half in one metal, and made a large imaginary one real in another.", "The values leave out spin–orbit coupling."], "caution": "Some of these results are doubtful; see the notes after them.", "structure": {"cell": {"a": 3.381, "c": 11.74}, "sites": [["Hf", "4f", "1/3", "2/3", 0.1005], ["S", "2b", 0, 0, 0.25]], "relaxed_in": "r²SCAN", "starting_structure": "a calculated one from the Materials Project"}, "values": {"lines_allowed_by_symmetry": 4, "strongest_line_cm-1": null, "strongest_line_percent_of_area": null, "strongest_line_efficiency_1e-9_per_cm_per_sr": null, "total_efficiency_1e-9_per_cm_per_sr": null, "lines": [{"frequency_cm-1": 79, "symmetry": "E2g", "kinetic_energy_and_motion": "Hf 92%"}, {"frequency_cm-1": 113, "symmetry": "E1g", "kinetic_energy_and_motion": "Hf 100%"}, {"frequency_cm-1": 154, "symmetry": "A1g", "kinetic_energy_and_motion": "Hf 100%"}, {"frequency_cm-1": 259, "symmetry": "E2g", "kinetic_energy_and_motion": "S 92%; stretches Hf–S"}], "optical_modes_by_where_symmetry_allows_them": {"Raman": "A1g + E1g + 2E2g", "infrared": "A2u + E1u", "neither Raman nor infrared": "2B1g + B2u + E2u"}}, "ground_state": {"method": "r²SCAN", "program": "dft", "energy_above_hull_meV_per_atom": 0, "magnetic_order": "none"}, "notes_on_the_results": {"notes": ["In r²SCAN the crystal has no gap, so any laser would be in resonance.", "A separate calculation of its harmonic spectrum, by frozen waves, found no imaginary mode at its own wavevectors."]}, "run_times": {"this_property": ["r²SCAN DFPT Γ-point phonons with their ground state (6 atoms, 1,125 k-points): 3.8 min on 16 vCPUs (AMD EPYC)."]}}